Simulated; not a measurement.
{"formula": "CsV3[BP2O8(OH)2]2·2H2O", "space_group": "C2/m", "property": "dielectric response", "method": {"name": "r²SCAN+U (U = 1 eV on V) finite displacements for the vibrations and the Born charges, by forces and Berry phases, and HSE06 perturbation theory for the electronic permittivity, at 0 K, in its magnetic order", "program": "dft", "known_error": "In our tests of this method on magnetic insulators in which HSE06 gave a value, most of them with a U, the electronic permittivity was typically 5% from the measured one (12 crystals, whose mean errors reached 10%), and the static one typically 7% (15, many measured at room temperature, whose mean errors reached 21%), but no tested crystal was molecular or hydrogen-bonded."}, "notes": ["Perturbation theory here doesn't take r²SCAN with spin, so the electronic permittivity is HSE06's, on the same structure.", "Any group that turns in the real crystal, and would add to the static permittivity, is held here in one orientation.", "The indices and the reflectance, at normal incidence, hold well below the gap and above the vibrations, and the polarisability is by Clausius and Mossotti's relation. A single permittivity is a mean over directions, and the single index and the reflectance follow from the mean electronic permittivity. The principal indices are listed lowest first, and the birefringence is their spread.", "Tensors have x along a and y in the plane of a and b, and a Born tensor is that of the atom at its site's listed position, with a row for each direction of the field. An element's sites are numbered in the structure's order.", "The listed frequencies are harmonic, at Γ and transverse, with each degenerate set given once. Stability away from Γ wasn't calculated.", "The remaining notes are on the crystal's structure and ground state.", "In our tests on oxides, the gap in r²SCAN with a U missed measured ones by 0.5 eV on average, and was about as often too wide as too narrow.", "r²SCAN+U can choose the wrong magnetic order, or give one to a crystal that really has none."], "caution": "Some of these results are doubtful; see the notes after them.", "structure": {"cell": {"a": 9.56, "b": 18.523, "c": 5.04, "beta": 110.51}, "sites": [["Cs", "2a", 0, 0, 0], ["V", "2d", 0, 0.5, 0.5], ["V", "4e", 0.25, 0.25, 0], ["H", "8j", 0.0281, 0.248, 0.2559], ["H", "8j", 0.1389, 0.459, 0.0315], ["B", "4h", 0, 0.1652, 0.5], ["P", "8j", 0.2143, 0.3605, 0.4793], ["O", "4i", 0.3492, 0, 0.0817], ["O", "8j", 0.0509, 0.2117, 0.7528], ["O", "8j", 0.117, 0.4275, 0.3742], ["O", "8j", 0.1238, 0.1174, 0.5049], ["O", "8j", 0.16, 0.2992, 0.2645], ["O", "8j", 0.2162, 0.3398, 0.7729]], "relaxed_in": "r²SCAN+U (U = 1 eV on V)", "starting_structure": "a calculated one from the Materials Project"}, "values": {"static_permittivity": 7.23, "electronic_permittivity": 2.78, "ionic_permittivity": 4.45, "refractive_index": 1.67, "principal_refractive_indices": [1.655, 1.671, 1.678], "birefringence": 0.023, "reflectance_below_the_gap": 0.063, "electronic_polarisability_Å3_per_formula_unit": 37.2, "static_permittivity_tensor": [[7.69, 0, -0.35], [0, 7.27, 0], [-0.35, 0, 6.72]], "electronic_permittivity_tensor": [[2.75, 0, -0.02], [0, 2.82, 0], [-0.02, 0, 2.78]], "born_charges_e": [{"site": "Cs", "mean": 1.38, "tensor": [[1.35, 0, 0.1], [0, 1.52, 0], [0.07, 0, 1.27]]}, {"site": "V1", "mean": 3.75, "tensor": [[3.85, 0, -0.69], [0, 4.69, 0], [-0.17, 0, 2.72]]}, {"site": "V2", "mean": 3.57, "tensor": [[3.16, 0.43, 0.1], [-0.02, 3.26, -0.24], [0.23, -0.48, 4.27]]}, {"site": "H1", "mean": 0.74, "tensor": [[1.18, 0.7, 0], [0.5, 0.71, 0.04], [0.09, 0.14, 0.32]]}, {"site": "H2", "mean": 0.61, "tensor": [[0.43, 0.06, -0.16], [0.07, 0.6, -0.22], [-0.21, -0.32, 0.79]]}, {"site": "B", "mean": 2.63, "tensor": [[3.01, 0, 0.45], [0, 2.31, 0], [-0.09, 0, 2.56]]}, {"site": "P", "mean": 3.92, "tensor": [[3.74, -0.56, 0.09], [-0.53, 4.15, -0.73], [-0.14, 0.27, 3.88]]}, {"site": "O1", "mean": -1.1, "tensor": [[-0.85, 0, -0.04], [0, -0.94, 0], [-0.02, 0, -1.5]]}, {"site": "O2", "mean": -1.64, "tensor": [[-1.78, -0.01, -0.55], [0.08, -1.31, -0.42], [-0.49, -0.52, -1.82]]}, {"site": "O3", "mean": -2.01, "tensor": [[-1.87, 1.13, 0.06], [1.2, -2.81, 0.39], [0.13, 0.16, -1.34]]}, {"site": "O4", "mean": -1.8, "tensor": [[-2.9, 0.31, -0.15], [0.33, -1.41, 0.01], [-0.02, -0.07, -1.1]]}, {"site": "O5", "mean": -1.82, "tensor": [[-1.61, -0.02, 0.28], [0.02, -1.93, -0.72], [0.25, -0.97, -1.94]]}, {"site": "O6", "mean": -1.83, "tensor": [[-1.15, -0.12, 0.33], [-0.11, -1.87, 1.06], [0.35, 0.9, -2.47]]}], "infrared_active_frequencies_cm-1": [37, 43, 58, 109, 116, 120, 149, 168, 185, 190, 204, 210, 230, 237, 250, 255, 271, 278, 280, 330, 339, 347, 350, 376, 379, 400, 409, 412, 439, 454, 478, 533, 537, 550, 565, 582, 611, 618, 644, 658, 736, 799, 815, 862, 888, 929, 947, 948, 981, 1031, 1044, 1055, 1059, 1064, 1074, 1078, 1360, 1386, 1621, 3001, 3042, 3493, 3506], "permittivity_that_each_adds": [0.58, 0.42, 0.23, 0.02, 0.02, 0.04, 0.09, 0.0, 0.01, 0.02, 0.01, 0.05, 0.04, 0.11, 0.06, 0.02, 0.01, 0.14, 0.34, 0.03, 0.01, 0.38, 0.1, 0.11, 0.1, 0.07, 0.07, 0.04, 0.01, 0.01, 0.02, 0.0, 0.08, 0.14, 0.04, 0.0, 0.03, 0.03, 0.0, 0.01, 0.0, 0.0, 0.07, 0.03, 0.04, 0.16, 0.06, 0.07, 0.0, 0.21, 0.01, 0.18, 0.0, 0.0, 0.0, 0.02, 0.02, 0.0, 0.02, 0.03, 0.01, 0.01, 0.0], "other_optical_frequencies_cm-1": [106, 124, 148, 163, 188, 194, 199, 209, 224, 237, 258, 276, 280, 295, 339, 350, 357, 378, 389, 405, 440, 446, 520, 521, 536, 565, 572, 591, 598, 626, 629, 736, 747, 871, 887, 907, 925, 935, 939, 975, 1039, 1049, 1059, 1063, 1089, 1108, 1189, 1368, 1382, 1619, 3013, 3057, 3496, 3499], "highest_polar_longitudinal_frequency_cm-1": 3515}, "ground_state": {"method": "r²SCAN+U", "program": "dft", "energy_above_hull_meV_per_atom": 0, "magnetic_order": "ferromagnetic", "kind_of_order_is_decided_in_this_method": false}, "notes_on_the_results": {"notes": ["Of the 4.45 that the ions add to the mean permittivity, 0.58 comes from the vibration at 37 cm⁻¹ (kinetic energy 82% Cs), 0.42 from that at 43 cm⁻¹ (81% Cs and 11% O) and 0.38 from that at 347 cm⁻¹ (49% O and 41% V). The polar vibrations' mean frequency, weighted by what each adds and taken over inverse squares, is 77 cm⁻¹.", "The lowest optical vibration's kinetic energy is 82% Cs, and the highest one's 93% H.", "A proton lies in a short hydrogen bond, which harmonic vibrations describe poorly.", "Where the gap without exact exchange is narrow or closed, as it is here, HSE06's electronic permittivity can be far off.", "The structure's symmetry forbids piezoelectricity.", "For comparison, the crystal was relaxed again and calculated wholly in PBEsol, with a U of 2.4 eV on V. Its volume there is 0.5% smaller. Its gap on the k-mesh is then 1.31 eV. That gives a mean electronic permittivity of 3.13 and a static one of 8.16, with the lowest vibration at 32 cm⁻¹. That relaxation, and any run in PBEsol with phonons or Berry phases, count in this record's times, but not in its values.", "The remaining notes are on the crystal's structure and ground state.", "The magnetic order is undecided, since the lowest states are too close to rank with confidence.", "The gap depends on the order: in r²SCAN+U and on the same k-points, another state, with opposed spins and no net moment, has a gap that is 0.14 eV wider."]}, "run_times": {"this_property": ["r²SCAN+U finite-difference Γ-point phonons with their ground state (40 atoms, 63 k-points, spin-polarised): 30 min on 16 vCPUs (AMD EPYC).", "r²SCAN+U single point with Berry-phase polarisation, 63 runs (40 atoms, 256 k-points, spin-polarised): 50 s to 11 min each on 16 vCPUs, summing to 5.3 h.", "HSE06 single point (40 atoms, 20 k-points, spin-polarised): 13 min on 16 vCPUs (Intel Xeon).", "HSE06 DFPT permittivity and Born charges with their ground state (40 atoms, 20 k-points, further k-points of its own for the field's response, spin-polarised): 11 min on 32 vCPUs (Intel Xeon).", "PBEsol+U single point, 2 runs (40 atoms, 24 k-points, spin-polarised): 45 to 59 s each on 4 vCPUs (Intel Xeon).", "PBEsol+U single point (40 atoms, 112 k-points, spin-polarised): 45 s on 16 vCPUs (Intel Xeon).", "PBEsol+U search for the lowest filling of the orbitals (40 atoms, 9 k-points, spin-polarised, light settings): 1.7 min on 4 vCPUs (Intel Xeon).", "PBEsol+U relaxation (40 atoms, 24 k-points, spin-polarised, 7 steps): 21 s on 16 vCPUs (AMD EPYC).", "PBEsol+U single point with band energies, 3 runs (40 atoms, 112 k-points, spin-polarised): from 21 s (bands at 37 k-points) to 1.7 min (bands at 45 k-points) on 16 vCPUs, summing to 3.5 min.", "PBEsol+U DFPT Γ-point phonons, permittivity and Born charges with their ground state (40 atoms, 63 k-points, further k-points of its own for the field's response, spin-polarised): 29 min on 16 vCPUs (Intel Xeon).", "Together these used 112 vCPU-hours."]}}